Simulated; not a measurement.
{"formula": "LuPa2O6", "space_group": "Immm", "property": "plasma frequency and Fermi velocity", "method": {"name": "r²SCAN", "program": "The DFT code and BoltzTraP2 26.3.1", "known_error": "In our tests on 28 metals, its plasma frequencies missed the measured ones by 13% in the median and were mostly too high, most of all in the magnets Fe and FeSn, at 1.7 and 2.6 times the measured."}, "notes": ["BoltzTraP2 interpolated the bands from 711 irreducible k-points. The sums over the Fermi surface are at 300 K, without spin–orbit coupling. The plasma frequency is Drude's, unscreened. All electrons are taken to have one mean free path λ, which isn't calculated. Correlations that make electrons heavier are left out.", "In reality an actinide's 5f bands are much changed by spin–orbit coupling and by correlation, which are left out, so these figures are only a rough guide wherever those bands reach the Fermi level.", "These are the figures of the magnetic order that is given, and can change much with that order.", "The remaining notes are on the crystal's structure and ground state.", "Few compounds of Pa have been made, so a missing competing phase is likelier than usual.", "A partly filled 5f shell has several states in r²SCAN, and a calculation can end in one that is up to 0.1 eV per atom above the lowest, with another gap and another ranking of the magnetic orders.", "r²SCAN can give a metal moments that are too large, or that the real one lacks, and can choose the wrong order."], "caution": "The crystal's structure or ground state is in some doubt; see the notes after the results.", "structure": {"cell": {"a": 3.829, "b": 5.369, "c": 11.34}, "sites": [["Lu", "2a", 0, 0, 0], ["Pa", "4i", 0, 0, 0.336], ["O", "4h", 0, 0.2481, 0.5], ["O", "8l", 0, 0.2508, 0.168]], "relaxed_in": "r²SCAN", "starting_structure": "a calculated one, made by putting other elements into a structure from the Materials Project or the Crystallography Open Database and relaxing it with the learned potential PET-OMat"}, "values": {"plasma_frequency_eV": 1.34, "rms_fermi_velocity_1e5_m_per_s": 1.67, "resistivity_times_mean_free_path_1e-16_ohm_m2": 47.0, "lowest_plasma_frequency_eV": 0.9, "highest_plasma_frequency_eV": 1.84, "resistivity_times_mean_free_path_along_best_axis_1e-16_ohm_m2": 25.4, "resistivity_times_mean_free_path_along_worst_axis_1e-16_ohm_m2": 94.7, "spin_polarisation_of_current_percent": 100}, "ground_state": {"method": "r²SCAN", "program": "dft", "energy_above_hull_meV_per_atom": 0, "magnetic_order": "ferromagnetic"}, "notes_on_the_results": {"notes": ["The plasma frequency is 1.84 eV along a, 1.10 along c and 0.90 along b, with a root mean square of 1.34.", "The resistivity times λ is 25.4 × 10⁻¹⁶ Ω m² along a, 71.5 along c and 94.7 along b, with a harmonic mean of 47.0.", "The mean plasma frequency is 1.34 eV for the majority spin and 0.04 eV for the minority spin, which add in squares. In these sums the two spins have 0.32 and 0.00 states per eV and atom. With one relaxation time, the current's spin polarisation is 100%, in favour of the majority spin.", "The remaining notes are on the crystal's structure and ground state.", "The ground state's moments on protactinium are the spins alone, without the orbital moments that spin–orbit coupling brings. The real moments on protactinium, and their order, may be quite different, or they may vanish.", "r²SCAN puts the filled 5f levels of protactinium too high and the empty ones too low, which can close a gap, and then makes its magnetic order unreliable. Such salts are usually insulators, so the real crystal may well have a gap.", "Spin–orbit coupling takes the ground state's density of states at the Fermi level from 0.33 to 0.60 per eV per atom. So large a change may come from a sharp peak, and is then unreliable."]}, "run_times": {"this_property": ["r²SCAN single point with band energies, 5 runs (9 atoms, 960 k-points, spin-polarised): from 15 s (bands at 711 k-points) to 31 s (bands at 290 k-points) on 16 vCPUs, summing to 2.1 min.", "BoltzTraP2, band interpolation and Boltzmann transport, 3 runs (9 atoms, 7 bands): from 4 s (290 irreducible k-points) to 8 s (711 irreducible k-points) on 4 vCPUs (AMD EPYC), summing to 17 s.", "Together these used 34 vCPU-minutes."]}}